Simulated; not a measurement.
{"formula": "Cs4K2CuSi2O8", "space_group": "P4_2/mnm", "property": "lattice thermal conductivity", "of": {"temperature_K": 300}, "method": {"name": "the phonons' Boltzmann equation with three-phonon, four-phonon and isotope scattering but none by spins, and wave-like tunnelling between branches, on forces from r²SCAN", "program": "The DFT code, phono3py 4.13 and FourPhonon 1.3, with our own scripts for the force constants", "known_error": "In our test of r²SCAN near 300 K on 7 crystals with such strongly damped phonons, it was typically a factor of 1.4 from the measured value, and mostly too low. None of those was a metal or a magnet, or held hydrogen."}, "notes": ["The conductivity is a mean over directions, for the perfect lattice as it is at 0 K, whether or not that survives to this temperature.", "The force constants were fitted to the forces in 44 randomly displaced supercells, with Born charges found by perturbation theory with PBEsol+U, on the crystal as relaxed in that, with a U of 7 eV on Cu.", "The forces are those of the ferromagnetic state that was calculated, at 0 K. Heat that the spins carry is left out, and so is their scattering of phonons. That scattering would lower the lattice's part, above all where the spins are disordered. In our test at 300 K, MnF₂, MnO and MnTe, and NiO and Fe₂O₃ with a U, came out at 0.7 to 1.4 times their measured conductivities, but Cr₂O₃ at 3.4 times.", "The strongest bonds set the cubic forces' share, which says little of a loosely held atom.", "The carriers' medians are weighted by the heat that each mode carries, and that of the free path needn't be the product of the other two. These medians follow whichever modes still carry the heat, so more scattering can raise them.", "Branches are counted from the lowest at each wavevector.", "The phonons' mesh has 175 wavevectors, and a listed mode's share of the heat is that of all its equivalent wavevectors together. The modes nearest Γ also stand for the longer waves that the mesh misses, so their shares, and those of the lowest frequencies, depend on the mesh.", "Tunnelling between branches is in the conductivity, and is left out of the shares of the heat and of the medians.", "The heat capacity and the diffusivity too are the vibrations' alone.", "Wavevectors q are in the reciprocal axes of the conventional cell.", "The remaining notes are on the crystal's structure and ground state.", "r²SCAN can choose the wrong magnetic order, or give one to a crystal that really has none."], "caution": "Some of these results are doubtful; see the notes after them.", "values": {"conductivity_W_per_m_K": 0.96, "conductivity_by_axis_W_per_m_K": {"a": 0.93, "b": 0.93, "c": 1.0}, "isotopically_pure_conductivity_W_per_m_K": 0.97, "conductivity_in_100_nm_grains_W_per_m_K": 0.84, "conductivity_by_axis_within_one_100_nm_grain_W_per_m_K": {"a": 0.81, "b": 0.81, "c": 0.91}, "frequency_below_which_heat_is_carried_in_100_nm_grains_cm-1": {"50%": 39, "90%": 299}, "percent_of_heat_by_the_lowest_three_branches_in_100_nm_grains": 45, "lattice_thermal_diffusivity_mm2_per_s": 0.57, "isochoric_heat_capacity_MJ_per_m3_K": 1.69, "heat_carriers": {"median_free_path_nm": 12, "median_speed_km_per_s": 1.7, "median_lifetime_ps": 5.5, "percent_of_heat_capacity_that_carries_half_the_heat": 0.82}, "frequency_below_which_heat_is_carried_cm-1": {"50%": 36, "90%": 205}, "percent_of_heat_by_frequency_cm-1": {"0 to 50": 64, "50 to 100": 14, "100 to 150": 6, "150 to 200": 5, "200 to 250": 1, "250 to 300": 2, "300 to 350": 1, "350 to 400": 0, "400 to 450": 0, "450 to 500": 2, "over 500": 5}, "percent_of_heat_by_branch": {"1": 15, "2": 24, "3": 12, "4": 6, "5": 3, "6": 1, "7 to 102": 38}, "modes_that_carry_the_most_heat": [{"branch": 2, "at": "q = (1/5, 0, 0)", "equivalent_wavevectors": 4, "frequency_cm-1": 17, "speed_km_per_s": 2.6, "lifetime_ps": 30, "percent_of_heat": 6.7}, {"branch": 4, "at": "q = (1/5, 0, 1/7)", "equivalent_wavevectors": 8, "frequency_cm-1": 37, "speed_km_per_s": 3.3, "lifetime_ps": 8.3, "percent_of_heat": 5.8}, {"branch": 2, "at": "q = (1/5, 0, 1/7)", "equivalent_wavevectors": 8, "frequency_cm-1": 22, "speed_km_per_s": 2.2, "lifetime_ps": 16, "percent_of_heat": 5.0}, {"branch": 3, "at": "q = (1/5, 0, 0)", "equivalent_wavevectors": 4, "frequency_cm-1": 22, "speed_km_per_s": 3.3, "lifetime_ps": 12, "percent_of_heat": 4.4}, {"branch": 3, "at": "q = (0, 0, 1/7)", "equivalent_wavevectors": 2, "frequency_cm-1": 32, "speed_km_per_s": 3.9, "lifetime_ps": 13, "percent_of_heat": 4.3}, {"branch": 1, "at": "q = (1/5, 0, 0)", "equivalent_wavevectors": 4, "frequency_cm-1": 11, "speed_km_per_s": 1.8, "lifetime_ps": 28, "percent_of_heat": 2.8}, {"branch": 1, "at": "q = (1/5, 0, 1/7)", "equivalent_wavevectors": 8, "frequency_cm-1": 21, "speed_km_per_s": 1.9, "lifetime_ps": 9.2, "percent_of_heat": 2.3}, {"branch": 2, "at": "q = (1/5, 1/5, 1/7)", "equivalent_wavevectors": 8, "frequency_cm-1": 28, "speed_km_per_s": 2.1, "lifetime_ps": 8.1, "percent_of_heat": 2.0}], "heat_capacity_weighted_anharmonic_linewidth_percent_of_frequency": 5.0, "cubic_forces_at_classical_thermal_displacements_percent_of_harmonic": 18, "four_phonon_percent_of_heat_carrying_phonons_scattering": 12, "tunnelling_percent_of_conductivity": 26}, "structure": {"cell": {"a": 10.468, "c": 6.105}, "sites": [["Cs", "8i", 0.1382, 0.6143, 0], ["K", "4f", 0.3973, 0.3973, 0], ["Cu", "2a", 0, 0, 0], ["Si", "4f", 0.1756, 0.1756, 0], ["O", "8i", 0.1477, 0.3285, 0], ["O", "8j", 0.1015, 0.1015, 0.207]], "relaxed_in": "r²SCAN", "starting_structure": "a measured one from the Crystallography Open Database"}, "ground_state": {"method": "r²SCAN", "program": "dft", "energy_above_hull_meV_per_atom": 0, "magnetic_order": "ferromagnetic", "kind_of_order_is_decided_in_this_method": false}, "notes_on_the_results": {"notes": ["The conductivity would be 13% higher without four-phonon scattering, and unchanged in the relaxation-time approximation.", "Our own correction for the longest sound waves, which phono3py's mesh samples poorly, gives 12% of the conductivity.", "The grains' walls are taken to scatter every phonon. The conductivity in grains includes 0.25 W/(m K) of tunnelling, which was calculated again with the walls' scattering added to the modes' widths. The values by axis within one grain include tunnelling.", "Tunnelling isn't calculated again for the mean values without four-phonon scattering and with one isotope of each element, but is held at 0.25 W/(m K).", "By the fitted force constants, the lowest optical mode at Γ is 35 cm⁻¹, moving the atoms mostly perpendicular to c, with 96% of its kinetic energy on Cs; and the lowest mode of the waves that double the cell, at X, is 27 cm⁻¹, moving the atoms mostly along c, with 68% of its kinetic energy on Cs and 14% on O. Under 40 cm⁻¹ the fit can be off by tens of cm⁻¹, and can hide a weak instability. A mode can be low because its atoms are heavy, so these shares needn't show which atom is held most loosely.", "At 300 K its phonons are strongly damped. Heat then also shifts their frequencies, which is left out, and can change the value by a third or more.", "A separate calculation of its harmonic spectrum, by frozen waves, found no imaginary mode at its own wavevectors.", "The remaining notes are on the crystal's structure and ground state.", "The magnetic order is undecided, since the lowest states are too close to rank with confidence.", "The gap depends on the order: in r²SCAN and on the same k-points, another state, with opposed spins and no net moment, has a gap that is 0.07 eV wider.", "Without a U, the gap in r²SCAN of a compound with moments on an open d shell can be several times too narrow."]}, "run_times": {"this_property": ["Drawing of randomly displaced supercells: 3 s on 4 vCPUs (AMD EPYC).", "r²SCAN single point, 48 runs (spin-polarised): from 28 s (102 atoms, 4 k-points) to 3.8 min (170 atoms, 9 k-points) on 16 vCPUs (AMD EPYC), summing to 62 min.", "PBEsol+U single point, 2 runs (34 atoms, 16 k-points, spin-polarised): 31 to 33 s each on 4 vCPUs (AMD EPYC).", "PBEsol+U single point (34 atoms, 54 k-points, spin-polarised): 20 s on 16 vCPUs (AMD EPYC).", "PBEsol+U search for the lowest filling of the orbitals (34 atoms, 4 k-points, spin-polarised, light settings): 23 s on 4 vCPUs (Intel Xeon).", "PBEsol+U relaxation (34 atoms, 16 k-points, spin-polarised, 6 steps): 27 s on 16 vCPUs (AMD EPYC).", "PBEsol+U single point with band energies, 2 runs (34 atoms, 54 k-points, spin-polarised): 25 s (bands at 19 k-points) and 31 s (bands at 28 k-points) on 16 vCPUs (AMD EPYC).", "PBEsol+U DFPT permittivity and Born charges with their ground state (34 atoms, 24 k-points, further k-points of its own for the field's response, spin-polarised): 91 s on 16 vCPUs (AMD EPYC).", "phono3py and FourPhonon, phonon Boltzmann transport with three-phonon scattering and randomly sampled four-phonon processes, after a fit of force constants to given forces (34 atoms, 175 three-phonon q-points): 7.3 min on 16 vCPUs (AMD EPYC).", "Together these used 19 vCPU-hours."]}}